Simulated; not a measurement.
{"material": "amorphous SiO₂/largely crystalline HfO₂ with an oxide layer of Mg", "family": "dipole layers between amorphous silica and largely crystalline hafnia", "design": {"dopant": "Mg", "codopant": null, "share": 50}, "added_cations_1e14_per_cm2": {"Mg": 7.26}, "method": "Learned potentials made this structure. NEP89 quenched the two films, and PET-MAD relaxed them, and then, with every mass set to 25 u, melted the middle of the stack at 5000 K, held it at 3200 K for 4.5 ps, cooled it to 1400 K in 9 ps and then to 100 K, and relaxed it. r²SCAN at 500 eV (PAW, Γ point, dipole correction) then relaxed it for up to 12 steps, towards 0.12 eV/Å. Atoms tagged 0 stayed where the potentials put them, and those tagged 2 moved as one body. A threshold shift is the vacuum step of a blank, which is the same stack with a layer of HfO₂, less this stack's.", "check_against_measurements": "This method missed its check: for six elements, differences between mean shifts were 0.32 V off, where 0.25 was allowed and predicting no change gives 0.44. That supports a large change's direction, and not its size. The other quantities are unchecked.", "limits": "There is no silicon channel, gate metal or fixed charge, and the layer was put at the interface by hand. The potentials have no explicit long-range electrostatics. PET-MAD's energies favour large dipoles more than r²SCAN's do, so it probably exaggerates differences between layers. The slab's free faces can set its gap.", "note": "This is one small glass. Its step scatters by about 0.8 V from glass to glass, so only the mean of many is a prediction. A state's shares are as the DFT code divides it among the atoms, and another division would give other shares.", "caution": "Some of these results are doubtful; see the notes after them.", "zero_of_the_shifts": "The blank only adds HfO₂ to HfO₂, which should shift nothing, yet its vacuum step lies 0.26 ± 0.05 V from that of the stack with no layer, for an unknown cause. So the zero of these shifts is unsure by about that much, and those from the blank were mostly more negative than the measured ones.", "threshold_shift_of_all_cells_V": {"mean": -0.404, "standard_error": 0.085, "cells": 128, "mean_from_the_stack_with_no_layer": -0.139}, "r2SCAN": {"vacuum_step_hafnia_less_silica_eV": -2.159, "slab_gap_eV": 3.596, "highest_filled_state_shares": {"O": 0.96, "Si": 0.03, "Hf": 0.0, "Mg": 0.01}, "lowest_empty_state_shares": {"O": 0.4, "Si": 0.0, "Hf": 0.6, "Mg": 0.0}, "threshold_shift_V": 0.567, "largest_force_left_eV_per_angstrom": 0.252, "dopants": {"Mg": {"effective_coordination_number": 4.05, "oxygen_bond_angstrom": 2.019, "share_of_its_oxygens_on_Si": 0.46, "share_of_its_oxygens_on_Hf": 0.71}}, "Si_O_Si_bridges": 41, "oxygens_on_one_Si": 14, "O_O_bonds": 0}, "structure_from_the_learned_potentials": {"cell_angstrom": [10.5, 10.5, 28.0], "elements": "O O O Si O O Si O O Si Si Si O O Si Si O Si O Si O Si Si Si O O Si O Si O O O Si Si O O Si O O Si O O Si O O O O O O O O O O Si O Si Si O O Si O O O O O O O O Si O O O O O O O Hf Hf Hf Hf Hf Hf O Hf O Hf O O O O Hf O Hf O O O Hf O O Hf O O O O O O Hf Hf O O O O Hf Hf O O O O O O O O O O Hf O O O O O Hf Hf Hf Hf O Hf O Hf O O O O O Hf O Mg O Mg O O O Mg O Mg Mg O Mg Mg Mg O", "tags": "1001000010000011101111011111001000101000010000101111001100011000011101012112222121111112122211222211221111112121212121112122212122112222121212211111111111111111", "positions_angstrom": [[0.857, 10.127, 12.552], [1.394, 6.51, 7.448], [8.62, 4.161, 5.19], [0.599, 6.542, 11.008], [8.257, 10.079, 8.73], [5.277, 7.773, 5.662], [3.845, 8.242, 6.23], [9.301, 0.424, 6.629], [5.451, 8.015, 10.322], [4.896, 7.31, 8.941], [1.675, 0.043, 8.816], [8.517, 4.153, 8.318], [9.757, 8.275, 7.362], [2.667, 0.768, 7.779], [8.001, 10.086, 10.326], [8.944, 3.029, 13.705], [8.246, 3.871, 12.478], [6.628, 7.547, 6.516], [4.321, 5.906, 9.521], [2.306, 0.142, 11.928], [4.37, 1.774, 10.105], [6.684, 7.671, 11.369], [4.367, 3.67, 6.233], [5.648, 9.454, 16.184], [9.259, 0.249, 11.093], [9.894, 5.594, 11.538], [8.394, 5.051, 11.35], [1.173, 7.097, 12.427], [2.022, 5.938, 6.065], [6.277, 7.185, 8.083], [7.935, 8.553, 10.872], [3.202, 4.806, 6.099], [3.911, 0.792, 6.768], [8.727, 9.536, 7.28], [6.486, 2.644, 9.658], [3.847, 7.892, 7.834], [9.804, 0.203, 12.615], [3.892, 2.138, 5.81], [4.679, 3.568, 7.822], [0.535, 7.675, 8.168], [0.061, 2.708, 6.359], [5.633, 2.254, 12.415], [7.195, 4.681, 5.861], [7.486, 8.92, 6.448], [1.434, 8.998, 8.412], [0.747, 5.16, 5.348], [9.195, 9.625, 13.618], [3.81, 9.864, 5.987], [0.007, 7.334, 9.692], [6.644, 0.325, 10.812], [6.273, 8.111, 12.911], [2.681, 1.354, 12.949], [7.202, 4.192, 7.399], [10.064, 4.243, 6.01], [7.196, 6.14, 11.546], [3.396, 5.638, 10.83], [5.148, 2.332, 8.751], [7.341, 6.294, 5.799], [0.371, 0.977, 8.615], [5.842, 1.751, 10.943], [2.091, 0.252, 10.348], [2.702, 7.331, 5.476], [9.688, 4.899, 7.461], [8.979, 2.593, 8.435], [5.714, 4.137, 5.383], [3.323, 4.303, 11.665], [3.803, 6.685, 12.052], [8.295, 4.704, 9.785], [9.943, 1.676, 7.483], [1.882, 5.86, 10.295], [5.21, 1.019, 7.764], [3.47, 9.569, 12.197], [9.938, 0.938, 22.81], [2.408, 8.868, 14.609], [5.955, 2.135, 18.783], [1.189, 3.331, 20.794], [2.942, 4.748, 21.275], [1.189, 2.086, 22.382], [8.195, 7.33, 22.385], [8.158, 5.544, 18.376], [6.441, 4.749, 21.274], [7.101, 2.217, 16.71], [1.286, 6.587, 15.531], [8.109, 9.143, 18.323], [2.949, 10.158, 19.134], [10.025, 5.609, 15.463], [4.671, 8.539, 17.198], [8.2, 8.58, 20.802], [9.516, 7.4, 18.264], [1.191, 5.859, 20.994], [9.942, 9.994, 21.288], [1.192, 8.58, 20.801], [1.106, 3.833, 18.575], [6.22, 4.992, 19.168], [9.945, 8.627, 22.764], [2.94, 8.628, 22.758], [8.19, 2.083, 22.38], [2.938, 3.381, 22.75], [9.395, 7.09, 14.38], [4.23, 8.179, 13.322], [9.939, 3.379, 22.755], [4.69, 0.61, 20.991], [9.979, 9.794, 19.167], [8.12, 3.424, 17.876], [1.326, 9.239, 17.159], [4.486, 5.684, 17.347], [4.912, 7.001, 18.682], [2.731, 7.674, 16.22], [4.692, 5.863, 20.987], [2.581, 7.277, 18.346], [6.438, 3.38, 22.746], [2.928, 4.54, 19.179], [2.938, 9.997, 21.284], [4.795, 0.552, 18.682], [2.945, 6.186, 22.803], [6.385, 9.863, 19.213], [8.192, 0.606, 20.996], [9.988, 4.844, 19.177], [0.315, 1.971, 18.5], [3.08, 3.987, 14.397], [2.94, 0.94, 22.806], [6.883, 7.339, 18.499], [1.188, 0.608, 20.997], [4.688, 3.336, 20.791], [6.44, 9.997, 21.283], [8.158, 0.634, 17.659], [6.442, 6.186, 22.802], [1.987, 1.265, 15.928], [8.196, 3.331, 20.793], [8.193, 5.859, 20.991], [1.682, 0.706, 17.787], [4.702, 3.707, 18.426], [4.689, 2.086, 22.376], [4.693, 7.332, 22.381], [9.941, 6.184, 22.807], [9.942, 4.746, 21.279], [5.522, 0.484, 16.772], [1.192, 7.331, 22.386], [0.907, 4.224, 16.697], [6.443, 8.628, 22.755], [3.301, 2.041, 18.24], [4.691, 8.585, 20.799], [6.438, 0.94, 22.804], [0.798, 8.166, 18.762], [5.409, 3.394, 16.527], [2.583, 5.635, 13.379], [4.907, 9.588, 14.766], [7.914, 8.359, 14.302], [10.196, 3.936, 14.318], [8.356, 5.623, 16.485], [3.939, 6.697, 14.799], [3.031, 0.245, 14.603], [7.943, 2.618, 14.923], [0.445, 8.315, 13.779], [8.778, 1.965, 19.061], [7.185, 8.928, 16.191], [4.428, 4.837, 15.543], [3.855, 2.91, 12.794], [1.513, 3.075, 15.174], [9.742, 1.722, 13.164]]}, "structure_after_r2SCAN": {"cell_angstrom": [10.5, 10.5, 28.0], "elements": "O O O Si O O Si O O Si Si Si O O Si Si O Si O Si O Si Si Si O O Si O Si O O O Si Si O O Si O O Si O O Si O O O O O O O O O O Si O Si Si O O Si O O O O O O O O Si O O O O O O O Hf Hf Hf Hf Hf Hf O Hf O Hf O O O O Hf O Hf O O O Hf O O Hf O O O O O O Hf Hf O O O O Hf Hf O O O O O O O O O O Hf O O O O O Hf Hf Hf Hf O Hf O Hf O O O O O Hf O Mg O Mg O O O Mg O Mg Mg O Mg Mg Mg O", "tags": "1001000010000011101111011111001000101000010000101111001100011000011101012112222121111112122211222211221111112121212121112122212122112222121212211111111111111111", "positions_angstrom": [[0.691, 10.187, 12.465], [1.394, 6.51, 7.448], [8.62, 4.161, 5.19], [0.57, 6.494, 10.969], [8.257, 10.079, 8.73], [5.277, 7.773, 5.662], [3.845, 8.242, 6.23], [9.301, 0.424, 6.629], [5.394, 8.017, 10.325], [4.896, 7.31, 8.941], [1.675, 0.043, 8.816], [8.517, 4.153, 8.318], [9.757, 8.275, 7.362], [2.667, 0.768, 7.779], [7.917, 10.108, 10.308], [8.806, 3.146, 13.619], [8.119, 3.863, 12.332], [6.628, 7.547, 6.516], [4.305, 5.877, 9.412], [2.196, 0.066, 11.873], [4.341, 1.773, 10.082], [6.608, 7.7, 11.39], [4.367, 3.67, 6.233], [5.371, 9.595, 15.961], [9.102, 0.397, 11.075], [9.846, 5.585, 11.518], [8.331, 5.093, 11.292], [1.141, 7.085, 12.377], [2.022, 5.938, 6.065], [6.277, 7.185, 8.083], [7.875, 8.594, 10.926], [3.202, 4.806, 6.099], [3.911, 0.792, 6.768], [8.727, 9.536, 7.28], [6.477, 2.631, 9.675], [3.847, 7.892, 7.834], [9.665, 0.345, 12.582], [3.892, 2.138, 5.81], [4.679, 3.568, 7.822], [0.535, 7.675, 8.168], [0.061, 2.708, 6.359], [5.596, 2.194, 12.411], [7.195, 4.681, 5.861], [7.486, 8.92, 6.448], [1.434, 8.998, 8.412], [0.747, 5.16, 5.348], [9.022, 9.782, 13.57], [3.81, 9.864, 5.987], [0.011, 7.317, 9.681], [6.518, 0.271, 10.747], [6.108, 8.074, 12.916], [2.674, 1.196, 12.915], [7.202, 4.192, 7.399], [10.064, 4.243, 6.01], [7.155, 6.182, 11.543], [3.408, 5.51, 10.695], [5.148, 2.332, 8.751], [7.341, 6.294, 5.799], [0.371, 0.977, 8.615], [5.796, 1.728, 10.928], [2.064, 0.326, 10.327], [2.702, 7.331, 5.476], [9.688, 4.899, 7.461], [8.979, 2.593, 8.435], [5.714, 4.137, 5.383], [3.382, 4.131, 11.443], [3.802, 6.524, 11.942], [8.242, 4.779, 9.735], [9.943, 1.676, 7.483], [1.835, 5.724, 10.318], [5.21, 1.019, 7.764], [3.167, 9.315, 12.026], [9.629, 1.153, 22.516], [2.13, 8.79, 14.575], [5.61, 2.312, 18.52], [0.88, 3.546, 20.5], [2.633, 4.964, 20.981], [0.88, 2.301, 22.088], [7.886, 7.546, 22.091], [7.813, 5.79, 18.123], [6.132, 4.965, 20.98], [6.802, 2.385, 16.482], [0.767, 6.884, 16.634], [7.799, 9.315, 18.105], [2.669, 10.425, 18.905], [9.886, 5.787, 15.505], [4.369, 8.766, 17.012], [7.891, 8.795, 20.508], [9.069, 7.586, 18.098], [0.882, 6.074, 20.701], [9.633, 10.21, 20.994], [0.884, 8.795, 20.508], [0.833, 4.011, 18.305], [5.846, 5.207, 18.875], [9.636, 8.842, 22.47], [2.631, 8.844, 22.464], [7.881, 2.299, 22.086], [2.63, 3.596, 22.456], [9.478, 7.282, 14.36], [3.98, 8.062, 13.219], [9.63, 3.595, 22.461], [4.381, 0.825, 20.697], [9.749, 9.947, 18.852], [7.761, 3.656, 17.624], [1.151, 9.413, 17.018], [4.038, 6.004, 17.041], [4.577, 7.156, 18.571], [2.557, 7.671, 16.25], [4.383, 6.078, 20.693], [2.522, 7.619, 18.451], [6.129, 3.595, 22.452], [2.63, 4.78, 18.916], [2.63, 10.212, 20.99], [4.473, 0.716, 18.371], [2.636, 6.401, 22.509], [6.063, 10.082, 18.939], [7.884, 0.822, 20.702], [9.703, 5.056, 18.856], [-0.051, 2.204, 18.27], [2.818, 3.9, 14.142], [2.631, 1.155, 22.512], [6.546, 7.546, 18.288], [0.879, 0.823, 20.703], [4.379, 3.552, 20.497], [6.131, 10.213, 20.989], [7.838, 0.848, 17.447], [6.133, 6.402, 22.508], [1.626, 1.318, 15.761], [7.887, 3.546, 20.5], [7.884, 6.075, 20.697], [1.293, 0.853, 17.637], [4.358, 3.854, 18.175], [4.38, 2.301, 22.082], [4.384, 7.548, 22.087], [9.632, 6.4, 22.513], [9.633, 4.961, 20.985], [5.209, 0.663, 16.444], [0.883, 7.547, 22.092], [0.819, 4.304, 16.404], [6.134, 8.844, 22.461], [2.938, 2.271, 17.979], [4.382, 8.8, 20.505], [6.129, 1.155, 22.51], [0.494, 8.216, 18.421], [5.102, 3.597, 16.301], [2.427, 5.476, 13.048], [4.613, 9.576, 14.551], [7.816, 8.442, 14.239], [9.966, 4.136, 14.238], [8.094, 5.83, 16.218], [3.372, 6.605, 14.596], [2.742, 0.185, 14.622], [7.748, 2.708, 14.757], [0.345, 8.473, 13.572], [8.462, 2.221, 18.794], [6.913, 9.082, 16.013], [4.021, 4.887, 15.336], [3.777, 2.786, 12.681], [1.213, 3.066, 14.907], [9.724, 1.862, 13.16]]}, "notes_on_the_results": {"known_limit": "The melt's height was fixed by an assumed volume for each oxide, mostly near its crystal's, so the added thickness largely repeats that input, and says little about which volumes suit a glass. Also, the blank's own HfO₂ opens about two Si–O–Si bridges a cell, and leaves about four more oxygens on one Si, so a gain in bridges against the blank needn't mean that a layer makes any. "}, "run_times": ["melt and quench of 2 cells with the learned potential PET-MAD, 64 runs (160 atoms): 1,959 to 4,689 s each on 4 vCPUs (AMD EPYC, Intel Xeon).", "r²SCAN relaxation, 128 runs (160 atoms): 95 to 532 s each on 16 vCPUs (AMD EPYC, Intel Xeon).", "HSE06 single point, 4 runs (160 atoms): 400 to 609 s each on 16 vCPUs (AMD EPYC, Intel Xeon)."]}